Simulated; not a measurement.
{"formula": "TlNbB2O6", "space_group": "Pna2_1", "property": "refractive index and optical absorption", "method": {"name": "r²SCAN by independent particles, moved to HSE06's gap, without excitons, local fields, phonons or spin–orbit coupling", "program": "dft", "known_error": "In our tests on 54 crystals with direct gaps over 1.2 eV, it missed the refractive index measured below the gap by 3% on average, while Abbe numbers were about a quarter too high, and absorption near the edge was often only half the measured."}, "notes": ["If p, d or f levels of Tl form a band edge, spin–orbit coupling mixes them, which can brighten a weak or forbidden transition, though not one that parity forbids, and can shrink the spread between polarisations.", "The onsets share the error of HSE06's gap. In our tests on 35 oxides of early transition metals to which it gave over 4 eV, HSE06's gap was always wider than the measured one, mostly an edge of absorption, by 1.0 eV on average.", "The remaining notes are on the crystal's structure and ground state.", "In a wide-gap oxide of Ti, V, Nb, Ta, Mo or W, the gap in r²SCAN is typically 0 to 15% below the measured edge of absorption, by our tests.", "With spin–orbit coupling a gap in r²SCAN is usually too narrow, so it needn't be nearer the real one than the gap without."], "caution": "Some of these results are doubtful; see the notes after them.", "values": {"refractive_index_at_long_wavelengths": 1.94, "electronic_permittivity": 3.75, "refractive_index_at_589_nm": 1.98, "refractive_index_at_589_nm_by_polarisation": {"along a": 2.0, "along b": 1.98, "along c": 1.97}, "birefringence_at_long_wavelengths": 0.019, "birefringence_at_589_nm": 0.023, "abbe_number": 27, "onset_of_direct_absorption_at_1_per_μm_eV": 4.94, "onset_above_band_gap_eV": 0.14, "onset_of_direct_absorption_at_10_per_μm_eV": 5.33, "direct_absorption_at_589_nm_per_μm": 0, "efficiency_of_an_ideal_solar_cell_0.5_μm_thick_by_direct_absorption_percent": 0.0}, "structure": {"cell": {"a": 7.796, "b": 7.427, "c": 9.462}, "sites": [["Tl", "4a", -0.0071, 0.236, 0], ["Nb", "4a", 0.1622, 0.2613, 0.3869], ["B", "4a", 0.2128, 0.9212, 0.1742], ["B", "4a", 0.2361, 0.0925, 0.6769], ["O", "4a", 0.0633, 0.692, 0.8874], ["O", "4a", 0.1479, 0.0607, 0.2508], ["O", "4a", 0.1551, 0.0896, 0.5504], ["O", "4a", 0.2149, 0.7534, 0.2411], ["O", "4a", 0.2278, 0.4374, 0.2447], ["O", "4a", 0.2321, 0.4423, 0.5394]], "relaxed_in": "r²SCAN", "starting_structure": "a measured one from the Crystallography Open Database"}, "ground_state": {"method": "r²SCAN", "program": "dft", "energy_above_hull_meV_per_atom": 0, "magnetic_order": "none"}, "notes_on_the_results": {"notes": ["Every transition is moved up by 0.85 eV, which makes the least direct gap 4.89 eV, as in HSE06. The band gap in HSE06 is 4.80 eV, and without phonons nothing is absorbed between the two.", "The transition across r²SCAN's least direct gap, at Γ, is weak: its Kane energy 2|p|²/m is 0.52 eV, as a mean over polarisations (1.6 along a, 0.00 along b and 0.00 along c). That is summed over the 2 transitions within about 0.03 eV of the lowest. The first transition at that point whose mean Kane energy is 1 eV or more lies 0.61 eV higher.", "Some polarisation reaches 1 per μm at 4.90 eV, and at 4.99 eV all of them do, a spread of 0.09 eV. By axis, it is first reached at 4.90 eV along a, 4.99 eV along b and 4.99 eV along c.", "Up to 12 eV, the mean ε₂, smoothed by 0.1 eV, has peaks of 7.0 at 6.1 eV, 4.1 at 8.1 eV and 3.5 at 9.1 eV.", "Spin–orbit coupling, which is left out, narrows the least direct gap by 0.12 eV, and may move the onsets by as much.", "The remaining notes are on the crystal's structure and ground state.", "The ground state's band edges weren't searched for again with spin–orbit coupling, so its gap with that may be too wide."]}, "run_times": {"this_property": ["HSE06 single point with band energies (40 atoms, 12 k-points, bands at 7 k-points): 86 s on 16 vCPUs (Intel Xeon).", "r²SCAN single point with independent-particle optics (40 atoms, 36 k-points, 138 empty bands, k·p interpolation between the k-points): 16 min on 4 vCPUs (AMD EPYC 9R45).", "r²SCAN single point with independent-particle optics (40 atoms, 36 k-points, 1 k-point for the optics, 88 empty bands): 26 s on 16 vCPUs (AMD EPYC).", "Together these used 93 vCPU-minutes."]}}